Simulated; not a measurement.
{"formula": "Zr3RuIr2", "space_group": "Cmmm", "property": "Bader charges", "method": {"name": "r²SCAN, with Bader's analysis of the density", "program": "our DFT code", "known_error": "In our tests on over 100 crystals, our DFT code's and VASP's mean charges of an element differed by 0.01 e in the median, and by about 0.3 e at most, in perchlorates, where our DFT code's match a calculation with all the electrons."}, "notes": ["A Bader charge is not an oxidation state: in a salt it's usually smaller, and in an alloy it also counts how the atoms share the space.", "Our own script averages the atoms' charges, and gives any maximum of the density on a bond between two like atoms of a non-metal or metalloid to those atoms.", "Electrons between the atoms, as in an electride, count as an atom's unless the density has a maximum there.", "The values leave out spin–orbit coupling."], "values": {"mean_charges_e": {"Zr": 1.65, "Ru": -1.31, "Ir": -1.82}, "mean_basin_volumes_Å3": {"Zr": 12.8, "Ru": 20.8, "Ir": 23.3}}, "structure": {"cell": {"a": 4.492, "b": 13.476, "c": 3.491}, "sites": [["Zr", "2a", 0, 0, 0], ["Zr", "4i", 0, 0.3342, 0], ["Ru", "2c", 0.5, 0, 0.5], ["Ir", "4j", 0, 0.167, 0.5]], "relaxed_in": "r²SCAN", "starting_structure": "a calculated one from the Alexandria database"}, "ground_state": {"method": "r²SCAN", "program": "our DFT code", "energy_above_hull_meV_per_atom": 81, "magnetic_order": "none"}, "run_times": {"this_property": ["Our DFT code, r²SCAN single point with Bader charges (6 atoms, 864 k-points): 25 s on 4 vCPUs (Intel Xeon)."]}}